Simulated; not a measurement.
{"formula": "Ce2Ni12P7", "space_group": "P-6", "property": "Bader charges", "method": {"name": "r²SCAN, with Bader's analysis of the density", "program": "our DFT code", "known_error": "In our tests on over 100 crystals, our DFT code's and VASP's mean charges of an element differed by 0.01 e in the median, and by about 0.3 e at most, in perchlorates, where our DFT code's match a calculation with all the electrons."}, "notes": ["Sites are numbered by element in the order of the structure's list, and are given only where an element's atoms differ by 0.05 e or more.", "A Bader charge is not an oxidation state: in a salt it's usually smaller, and in an alloy it also counts how the atoms share the space.", "Our own script averages the atoms' charges, and gives any maximum of the density on a bond between two like atoms of a non-metal or metalloid to those atoms.", "Electrons between the atoms, as in an electride, count as an atom's unless the density has a maximum there.", "The remaining notes are on the crystal's structure and ground state.", "r²SCAN leaves the 4f electron of trivalent Ce at the Fermi level, which can make an insulator a metal. A partly filled 4f shell has several states in r²SCAN, and a calculation can end in one that is up to 0.1 eV per atom above the lowest.", "r²SCAN can give a metal moments that are too large, or that the real one lacks, and can choose the wrong order."], "caution": "The crystal's structure or ground state is in some doubt; see the notes after the results.", "structure": {"cell": {"a": 9.022, "c": 3.721}, "sites": [["Ce", "1a", 0, 0, 0], ["Ce", "1d", "1/3", "2/3", 0.5], ["Ni", "3j", 0.0995, 0.3929, 0], ["Ni", "3j", 0.3941, 0.2091, 0], ["Ni", "3k", 0.0466, 0.763, 0.5], ["Ni", "3k", 0.5499, 0.1222, 0.5], ["P", "1e", "2/3", "1/3", 0], ["P", "3j", 0.069, 0.6293, 0], ["P", "3k", 0.2681, 0.038, 0.5]], "relaxed_in": "r²SCAN", "starting_structure": "a calculated one from the Materials Project"}, "values": {"mean_charges_e": {"Ce": 1.51, "Ni": 0.11, "P": -0.63}, "charges_of_unlike_sites_e": {"Ni1": 0.03, "Ni2": 0.08, "Ni3": 0.04, "Ni4": 0.31, "P1": -0.38, "P2": -0.66, "P3": -0.68}, "mean_basin_volumes_Å3": {"Ce": 17.4, "Ni": 10.6, "P": 14.4}}, "ground_state": {"method": "r²SCAN", "program": "our DFT code", "energy_above_hull_meV_per_atom": 24, "magnetic_order": "ferromagnetic", "kind_of_order_is_decided_in_this_method": false}, "notes_on_the_results": {"notes": ["The remaining notes are on the crystal's structure and ground state.", "The magnetic order is undecided, since the lowest states are too close to rank with confidence.", "A distortion to a lower symmetry shifts atoms by up to 0.01 Å, which is averaged out in the structure that is given."]}, "run_times": {"this_property": ["Our DFT code, r²SCAN single point with Bader charges (42 atoms, 168 k-points, spin-polarised): 33 min on 32 vCPUs (Intel Xeon)."]}}